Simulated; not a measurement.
{"formula": "NiV5(PO4)6", "space_group": "P1", "property": "refractive index and optical absorption", "method": {"name": "r²SCAN+U by independent particles, moved to HSE06's gap, without excitons, local fields, phonons or spin–orbit coupling", "program": "dft", "known_error": "We have no test on magnets, and in our tests on 54 other crystals with direct gaps over 1.2 eV, it missed the refractive index measured below the gap by 3% on average."}, "notes": ["HSE06 can hold up moments and open a false gap in a compound that is really a metal, as many with one d electron or a mixed valence are.", "The onsets share the error of HSE06's gap. In our tests on 44 magnetic insulators of 3d metals, HSE06 missed the measured gap, mostly an edge of absorption, by 0.7 eV on average, and was usually too wide.", "Coordinates of k are in the reciprocal axes of the conventional cell.", "The remaining notes are on the crystal's structure and ground state.", "In our tests on oxides, the gap in r²SCAN with a U missed measured ones by 0.5 eV on average, and was about as often too wide as too narrow.", "r²SCAN+U can choose the wrong magnetic order, or give one to a crystal that really has none.", "With a U, an order of the d orbitals can distort a crystal far more than it really does."], "caution": "Some of these results are doubtful; see the notes after them.", "values": {"refractive_index_at_long_wavelengths": 2.2, "electronic_permittivity": 4.85, "refractive_index_at_589_nm": 1.96, "refractive_index_at_589_nm_by_polarisation": {"at 29° from c": 1.71, "at 55° from a": 2.05, "at 51° from b": 2.1}, "birefringence_at_long_wavelengths": 0.632, "birefringence_at_589_nm": 0.392, "abbe_number": null, "onset_of_direct_absorption_at_1_per_μm_eV": 0.68, "onset_above_band_gap_eV": 0.01, "onset_of_direct_absorption_at_10_per_μm_eV": 0.7, "direct_absorption_at_589_nm_per_μm": 0.81, "efficiency_of_an_ideal_solar_cell_0.5_μm_thick_by_direct_absorption_percent": 15.0}, "structure": {"cell": {"a": 8.322, "b": 8.341, "c": 8.409, "alpha": 61.24, "beta": 61.39, "gamma": 61.6}, "sites": [["Ni", "1a", 0, 0, 0], ["V", "1a", 0.1412, 0.1411, 0.1425], ["V", "1a", 0.2851, 0.2812, 0.2845], ["V", "1a", 0.4967, 0.4975, 0.4997], ["V", "1a", 0.6409, 0.6386, 0.6423], ["V", "1a", 0.7863, 0.7848, 0.7869], ["P", "1a", 0.0961, 0.3922, 0.6886], ["P", "1a", 0.1871, 0.8924, 0.601], ["P", "1a", 0.3926, 0.6872, 0.1004], ["P", "1a", 0.5974, 0.184, 0.8934], ["P", "1a", 0.6877, 0.0977, 0.3948], ["P", "1a", 0.8924, 0.5975, 0.187], ["O", "1a", 0.0274, 0.8204, 0.6443], ["O", "1a", 0.0495, 0.3933, 0.1975], ["O", "1a", 0.092, 0.2392, 0.8872], ["O", "1a", 0.1338, 0.3267, 0.533], ["O", "1a", 0.1607, 0.9547, 0.7523], ["O", "1a", 0.1956, 0.0508, 0.3992], ["O", "1a", 0.2395, 0.888, 0.0942], ["O", "1a", 0.2547, 0.4731, 0.635], ["O", "1a", 0.3232, 0.5311, 0.1375], ["O", "1a", 0.3891, 0.7324, 0.5713], ["O", "1a", 0.3931, 0.1919, 0.05], ["O", "1a", 0.471, 0.6335, 0.2577], ["O", "1a", 0.5335, 0.1357, 0.3236], ["O", "1a", 0.5518, 0.7052, 0.9004], ["O", "1a", 0.5692, 0.3864, 0.7339], ["O", "1a", 0.6329, 0.255, 0.4739], ["O", "1a", 0.6427, 0.0252, 0.8219], ["O", "1a", 0.7068, 0.8959, 0.5524], ["O", "1a", 0.7322, 0.5682, 0.3886], ["O", "1a", 0.748, 0.1572, 0.9588], ["O", "1a", 0.8224, 0.6413, 0.0281], ["O", "1a", 0.888, 0.0955, 0.2404], ["O", "1a", 0.8941, 0.5526, 0.7078], ["O", "1a", 0.9574, 0.7489, 0.1606]], "relaxed_in": "r²SCAN+U (U = 2.4 eV on Ni and 1 eV on V)", "starting_structure": "a calculated one from the Materials Project"}, "ground_state": {"method": "r²SCAN+U", "program": "dft", "energy_above_hull_meV_per_atom": 62, "magnetic_order": "ferrimagnetic", "kind_of_order_is_decided_in_this_method": false}, "notes_on_the_results": {"notes": ["Every transition is moved up by 0.45 eV, which makes the least direct gap 0.68 eV, as in HSE06. That is also its band gap.", "The transition across r²SCAN+U's least direct gap, at a point near k = (0.59, −0.01, 0.32), is weak: its Kane energy 2|p|²/m is 0.02 eV, as a mean over polarisations. No transition at that point up to 3.0 eV higher has a mean Kane energy of 1 eV. But absorption is strong just above that gap, so the transition across the least direct gap doesn't describe the edge.", "Some polarisation reaches 1 per μm at 0.68 eV, and at 1.20 eV all of them do, a spread of 0.52 eV. The first polarisation lies at 29° from b and the last at 23° from a, 27° apart. In between, the strongest absorption falls back to 0.01 per μm, at 0.88 eV.", "Up to 8 eV, the mean ε₂, smoothed by 0.1 eV, has peaks of 0.53 at 2.3 eV, 1.8 at 3.4 eV and 1.8 at 5.1 eV.", "Light of 589 nm lies above the direct gap, so the index there is the real part of a complex one, which we haven't tested and which can change fast with the wavelength. The mean index rises by 0.1206 from 656 to 486 nm, for an Abbe number of 8.1, which doesn't count, since the crystal absorbs at or near those wavelengths.", "Sunlight (AM1.5G) offers 61.1 mA/cm² above the band gap of 0.68 eV, of which a film 500 nm thick on a mirror, with no reflection at its front, absorbs 41.5. With only the radiative loss of a perfect absorber with that gap, a film's efficiency would be 15.0%. That is as uncertain as the absorption near the edge.", "The shift exceeds the gap that it corrects, so the strength of the absorption near the edge is uncertain. Where that absorption is strong, the index is uncertain too, even at long wavelengths. In a magnet one shift for all transitions is crude, and those within an ion's own shell, which colour many such crystals, are missing.", "The remaining notes are on the crystal's structure and ground state.", "The crystal's structure is within 0.1 Å of space group R3.", "The crystal's relaxation began in space group R3 with 36 atoms in the primitive cell, and didn't keep that symmetry.", "The magnetic order is undecided, since the lowest states are too close to rank with confidence."]}, "run_times": {"this_property": ["HSE06 single point with band energies, 3 runs (36 atoms, 3×3×3 k-mesh, spin-polarised): from 3.0 min to 3.1 min (both of those: bands at 9 k-points) on 32 vCPUs (AMD EPYC), summing to 9.1 min.", "PBEsol+U single point, 2 runs (36 atoms, 8 k-points, spin-polarised): 29 to 48 s each on 4 vCPUs (AMD EPYC).", "PBEsol+U search for the lowest filling of the orbitals (36 atoms, 8 k-points, spin-polarised, light settings): 6.5 min on 4 vCPUs (AMD EPYC).", "r²SCAN+U single point with independent-particle optics (36 atoms, 192 k-points, 256 bands, k·p interpolation between the k-points, spin-polarised): 10 min on 16 vCPUs (AMD EPYC).", "r²SCAN+U single point with independent-particle optics (36 atoms, 192 k-points, 1 k-point for the optics, 71 empty bands, spin-polarised): 24 min on 16 vCPUs (AMD EPYC).", "Together these used 14 vCPU-hours."]}}